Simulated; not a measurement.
{"property": "binding energies and charge levels of a defect pair", "host": "wurtzite GaN", "formula": "GaN", "space_group": "P6_3mc", "defect": "O on a site of N next to an interstitial H", "symbol": "O_N–H_i", "method": "The defects' values and the gaps are calculated by DFT, and not measured. The main ones are the hybrid HSE06's, with r²SCAN's beside them where those were obtained. The program is the DFT code, a plane-wave PAW code, at 420 eV, with one mean-value k-point in each supercell. In every functional the cell is held at r²SCAN's lattice, and the host's sites and the distances between them are r²SCAN's. At each charge r²SCAN relaxed many starts in the small cell (sites, bonds made or broken, spins and random moves), and the best of those in the main cell. HSE06 then relaxed the best few at the charges that might be stable, with further starts where a carrier might settle on one atom. Charged cells have Kumagai and Oba's correction (Phys. Rev. B 89, 195205), by our own code, with the static permittivity. Band edges are the perfect crystal's in the same functional, a hybrid's from a coarse mesh plus r²SCAN's change to a fine one, and they aren't shifted to the measured gap. As a check of the size, r²SCAN's lowest structures were relaxed again in the large cell. There is no spin–orbit coupling, dispersion term or vibrational energy. Each run's spin is collinear and fixed. Open shells with no net spin were tried only on dangling bonds in a covalent crystal, or where some moments had turned over by themselves. Holes on separate anions were mostly tried only with parallel spins, so their net spin is undecided.", "known_error": "Against 60 measured levels of pairs, most of them in Si and none a deep one in an oxide, this method's HSE06 missed by 0.09 eV on average and by at most 0.42, so close levels or spins may be in the wrong order, and 14 of the 60 came out metastable or at or beyond a band's edge. Against 18 measured binding energies HSE06 missed by 0.21 eV on average and by at most 0.74, nearly always binding too strongly. Other functionals' values weren't checked against measurements. Levels in wide-gap oxides and nitrides are probably less sure, since they move with the share of exact exchange. The large cell moved about 95% of r²SCAN's levels and bindings by 0.09 eV or less, though it tends to move a layered host's further. Searching 61 defects again, with three times the random moves, found a lower state in HSE06 for 5 of them, by 0.2 to 0.5 eV, and at 7 of 183 stable charges.", "definitions": "The two parts are nearest neighbours of their kinds of site, and an interstitial lies beside its partner or on an atom beside it. A binding energy is the separate parts' energy less the pair's, so it's positive where they attract. At a fixed charge the parts share it in the cheapest way that their counted states allow, which may leave a hole (h⁺) or an electron (e⁻) to the crystal. At a given Fermi level each has its own stable charge, and electrons come and go at that level. A neutral defect is the lowest of its neutral state and its charged ones with their carriers given to the crystal, at the band's edge or self-trapped. Each charge has the lowest sites, shape and spin that were found for it, so a level may join states on unlike sites. Levels are thermodynamic. Stable charges, structures and unlabelled values are HSE06's. A level at or just beyond an edge is of a localised state, and may lie inside the real gap, above all where HSE06's is too narrow. Another functional's values are for the same charges, from its own valence band, and may lie outside its own gap. They're left out where no such state was obtained in it, or its lowest isn't counted. A state isn't counted if a carrier has over 30% of its weight spread on the far half of the atoms, so shallow, hydrogen-like levels are missing, and such a donor or acceptor shows as charged across the gap. Nor is one in which the host breaks down at an extreme charge, by joining its anions with more holes than the parts bring or by further atoms leaving their sites, though most that have a milder charge's shape do count, as do most pairs with v_O at +2. Such states weren't searched in full. A state's energy is its cell's less the perfect cell's, with its electrons exchanged at the valence band's top and no reservoir for its atoms. Its nearest atoms are in Å from its middle. An atom's moment is the spin in its share of the cell, which can be a neighbour's dangling bond's. A small v is a vacancy.", "notes_with_values_in_HSE06_unless_they_name_another_method": [], "band_gap_eV": {"HSE06": 3.2, "r2SCAN": 2.35}, "binding_energies": {"at_fixed_charge": [{"reaction": "O_N(+1) + H_i(+1) → O_N–H_i(+2)", "binding_eV": {"HSE06": -0.52, "r2SCAN": -0.52, "r2SCAN_in_the_large_cell": -0.5}}, {"reaction": "O_N(+1) + H_i(-1) → O_N–H_i(0)", "binding_eV": {"HSE06": 0.96, "r2SCAN": 0.96, "r2SCAN_in_the_large_cell": 0.96}}], "by_fermi_level_in_HSE06": [{"fermi_level": "the valence band's top", "reaction": "O_N(+1) + H_i(+1) → O_N–H_i(+2)", "binding_eV": {"HSE06": -0.52}}, {"fermi_level": "mid-gap", "reaction": "O_N(+1) + H_i(+1) → O_N–H_i(+2)", "binding_eV": {"HSE06": -0.52}}, {"fermi_level": "the conduction band's bottom", "reaction": "O_N(+1) + H_i(-1) → O_N–H_i(0)", "binding_eV": {"HSE06": 0.96}}], "between_neutral_defects_in_HSE06": {"binding_eV": {"HSE06": 1.7}, "with_their_carriers_in_the_crystal": ["O_N(+1)", "H_i(+1)"]}}, "stable_charges_in_HSE06": [2, 0], "charge_transition_levels": [{"transition": "(+2/0)", "above_valence_band_eV": {"HSE06": 2.09, "r2SCAN": 1.48, "r2SCAN_in_the_large_cell": 1.49}, "below_conduction_band_in_HSE06_eV": 1.11}], "levels_of_metastable_charges_between": [{"transition": "(+2/+1)", "above_valence_band_eV": {"HSE06": 2.93, "r2SCAN": 2.28}, "below_conduction_band_in_HSE06_eV": 0.27}, {"transition": "(+1/0)", "above_valence_band_eV": {"HSE06": 1.24, "r2SCAN": 0.68}, "below_conduction_band_in_HSE06_eV": 1.95}], "parts_alone": {"O_N": {"stable_charges_in_HSE06": [1], "charge_transition_levels": []}, "H_i": {"stable_charges_in_HSE06": [1, -1], "charge_transition_levels": [{"transition": "(+1/-1)", "above_valence_band_eV": {"HSE06": 2.83, "r2SCAN": 2.22, "r2SCAN_in_the_large_cell": 2.22}, "below_conduction_band_in_HSE06_eV": 0.37}], "levels_of_metastable_charges_between": [{"transition": "(0/-1)", "above_valence_band_eV": {"HSE06": 2.01, "r2SCAN": 1.48}, "below_conduction_band_in_HSE06_eV": 1.18}]}}, "states": [{"method": "HSE06", "charge": 2, "stable_for_fermi_levels_eV": [0.0, 2.09], "net_spin_μB": 0, "structure": "One H lies between the sites, with 1 N at 1.03 Å. One O lies on a 4-fold site of N, with 4 Ga at 1.99 to 2.06 Å. Those two atoms are 2.87 Å apart.", "energy_eV": {"HSE06": -200.904}, "of_which_Kumagai_Oba_correction_eV": 0.669, "nearest_atoms": ["H 0.30 -0.78 1.17", "O -0.30 0.78 -1.17", "N 1.14 -0.20 1.35", "Ga 1.35 -2.15 2.16", "Ga 1.37 -0.17 -0.62", "Ga -0.31 2.70 -0.50", "Ga -1.97 -0.18 -0.50", "Ga -0.31 0.77 -3.22", "Ga -0.40 0.89 2.15", "N -0.29 -2.89 1.45", "N -1.88 -0.13 1.43", "Ga -1.90 -1.99 2.10"], "next_state_found": {"method": "HSE06", "higher_by_eV": {"HSE06": 0.04}, "net_spin_μB": 0, "structure": "One H lies between the sites, with 1 N at 1.01 Å. One O lies on a 4-fold site of N, with 4 Ga at 1.92 to 2.09 Å. Those two atoms are 2.70 Å apart. Of the host's other atoms, these have drawn together: Ga–N from 3.23 to 2.23 Å. Of the host's other atoms, these have drawn apart: Ga–N from 1.95 to 3.01 Å."}}, {"method": "HSE06", "charge": 1, "stable_for_fermi_levels_eV": null, "net_spin_μB": 1, "structure": "One H lies between the sites, with 1 N at 1.04 Å. One O lies on a 4-fold site of N, with 4 Ga at 1.97 to 2.07 Å. Those two atoms are 2.86 Å apart. Of the host's other atoms, these have drawn apart: Ga–N from 1.95 to 2.82 Å. Its largest moments, in μB, are 0.22 on Ga, 0.21 on H, 0.13 on N and 0.10 on O.", "energy_eV": {"HSE06": -197.974}, "of_which_Kumagai_Oba_correction_eV": 0.179}, {"method": "HSE06", "charge": 0, "stable_for_fermi_levels_eV": [2.09, 3.2], "net_spin_μB": 0, "structure": "One O lies on a 4-fold site of N, with 4 Ga at 1.92 to 2.13 Å and 1 H at 2.24 Å. One H lies between the sites, with 2 Ga at 1.71 Å. Those two atoms are 2.24 Å apart.", "energy_eV": {"HSE06": -196.73}, "of_which_Kumagai_Oba_correction_eV": 0, "nearest_atoms": ["O -0.78 0.45 -0.66", "H 0.78 -0.45 0.66", "Ga 1.03 1.17 0.19", "Ga -0.50 -1.48 0.19", "Ga -2.30 1.32 0.12", "Ga -0.64 0.37 -2.58", "Ga 2.54 -1.47 0.13", "N -0.66 -1.51 2.15", "N 0.98 1.33 2.15", "N 2.65 0.36 -0.56", "N 1.01 -2.48 -0.56", "N 2.57 -1.49 2.09", "Ga -0.60 0.34 2.73"], "next_state_found": {"method": "HSE06", "higher_by_eV": {"HSE06": 0.22}, "net_spin_μB": 0, "structure": "One H lies between the sites, with 1 Ga at 1.66 Å. One O lies on a 4-fold site of N, with 4 Ga at 1.90 to 2.33 Å and 1 H at 2.17 Å. Those two atoms are 2.17 Å apart."}}], "search": {"charges_tried": [-2, -1, 0, 1, 2, 3, 4], "r2SCAN_relaxations_in_the_small_cell": 416, "r2SCAN_relaxations_in_the_main_cell": 34, "HSE06_relaxations": 12}, "host_crystal": {"lattice": "relaxed in r²SCAN", "primitive_cell_Å": ["3.1830 0.0000 0.0000", "-1.5915 2.7566 0.0000", "0.0000 0.0000 5.1833"], "atoms_Å": ["Ga 0.0000 1.8377 0.0001", "Ga 1.5915 0.9189 2.5917", "N 0.0000 1.8377 1.9530", "N 1.5915 0.9189 4.5447"], "static_permittivity_in_r2SCAN_xx_yy_zz": [9.6, 9.6, 10.6], "supercells": {"small": {"atoms": 72, "nearest_image_Å": 9.9}, "main": {"atoms": 156, "nearest_image_Å": 12.6, "matrix": [[3, -1, 1], [-2, -3, 2], [1, -2, -2]], "k_point": [0.23, 0.27, 0.25]}, "large": {"atoms": 312, "nearest_image_Å": 16.4}}}, "run_times": ["search of many r²SCAN relaxations, four at a time, in the small cell, 11 runs (72 to 73 atoms): 554 to 1,339 s each on 16 vCPUs (AMD EPYC, Intel Xeon).", "r²SCAN relaxation, in the main cell, 35 runs: 49 to 211 s each on 8 vCPUs (AMD EPYC, Intel Xeon).", "HSE06 band edges, in the primitive cell (4 atoms): 11 s on 32 vCPUs (AMD EPYC).", "r²SCAN band edges, in the primitive cell, 2 runs (4 atoms): 6 to 9 s each on 32 vCPUs (AMD EPYC).", "HSE06 relaxation, in the main cell, 13 runs: 6 to 15 s each on one H100.", "r²SCAN relaxation, in the large cell: 58 s on 32 vCPUs (AMD EPYC).", "r²SCAN relaxation, in the large cell, 2 runs: 5 to 6 s each on one H100."]}